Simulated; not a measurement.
{"formula": "Ag2HgGeTe3Se", "space_group": "Cm", "property": "band gap", "method": {"name": "HSE06, without phonons or spin–orbit coupling, but for the values that name the coupling", "program": "dft", "known_error": "In our tests on 80 compounds of Cu or Ag, HSE06 missed the measured gap by 0.35 eV on average, and was usually too narrow."}, "notes": ["The change that spin–orbit coupling makes to the gap is from HSE06 made self-consistent with it.", "The remaining notes are on the crystal's structure and ground state.", "The ground state's two gaps alone don't show whether spin–orbit coupling has inverted the bands."], "caution": "Some of these results are doubtful; see the notes after them.", "structure": {"cell": {"a": 8.817, "b": 8.832, "c": 7.516, "beta": 125.12}, "sites": [["Ag", "4b", 0, 0.2281, 0], ["Hg", "2a", 0.5677, 0, 0.4985], ["Ge", "2a", 0.0339, 0, 0.4704], ["Te", "2a", 0.669, 0, 0.2062], ["Te", "4b", 0.1263, 0.2314, 0.7312], ["Se", "2a", 0.1574, 0, 0.2621]], "relaxed_in": "r²SCAN+rVV10", "starting_structure": "a calculated one from the Open Quantum Materials Database"}, "values": {"band_gap_eV": 0.52, "gap_type": "direct", "valence_top_at": "Γ", "conduction_bottom_at": "Γ", "least_direct_gap_eV": 0.52, "band_gap_with_spin_orbit_eV": 0.36, "least_direct_gap_with_spin_orbit_eV": 0.36}, "ground_state": {"method": "r²SCAN+rVV10", "program": "dft", "energy_above_hull_meV_per_atom": 27, "band_gap_eV": 0.16, "band_gap_with_spin_orbit_eV": 0.06, "magnetic_order": "none"}, "notes_on_the_results": {"notes": ["In so narrow a gap the coupling may have inverted the bands, which this calculation doesn't check.", "The remaining notes are on the crystal's structure and ground state.", "The crystal's relaxation moved far from the starting structure."]}, "run_times": {"this_property": ["HSE06 single point with band energies, 5 runs (8 atoms): from 1.9 min (32 k-points, bands at 5 k-points) to 3.9 min (75 k-points, bands at 5 k-points) on 16 vCPUs, summing to 12 min.", "HSE06 single point, 4 runs (8 atoms): from 45 s (32 k-points) to 2.4 min (75 k-points) on 16 vCPUs, summing to 5.5 min.", "HSE06+SOC single point with band energies, 3 runs (8 atoms, 45 k-points): from 4.8 min (bands at 1 k-point) to 6.7 min (bands at 5 k-points) on 32 vCPUs (Intel Xeon), summing to 17 min.", "Together these used 14 vCPU-hours."]}}